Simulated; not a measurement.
{"formula": "Ca2IrPt3Al4", "space_group": "P-4m2", "property": "orbital make-up of the electronic states", "method": {"name": "r²SCAN, with Löwdin's projections of the states", "program": "our DFT code", "known_error": "In our tests on 61 crystals, our DFT code and VASP agreed within 0.05 eV on a centre and 1 point on a share nine times in ten, but another choice of orbitals often changes a share by 10 to 60% of itself, and typically moves a centre by 0.1 eV, or by 0.3 for an early metal's d and 0.7 for a metal's p."}, "notes": ["Our DFT code projects the states on free atoms' orbitals, made orthogonal by Löwdin's method, and our own script averages over energy, so counts and shares are approximate.", "A shell's centre is the mean energy of the middle 80% of its filled states, over all its element's atoms, and its marks are the means around their 10% and 90% points. Its count includes its share of the bonds, so a formally empty shell has one too.", "Energies are from the Fermi level, and states are counted down to −12 eV, or −17 for Al 3p. A shell may have gaps between its marks, so its centre is a mean and needn't be a level. Weight in a distant band can pull a mark far out, and the centre too.", "Densities of states are of both spins, and are converged to about 5%, except beside narrow peaks and in dips. Those at the Fermi level are averaged over about 0.1 eV, so beside a steep edge they take in its tail.", "The rest of the states lies in shells that aren't named, such as most elements' outer s, or in no orbital, as between the atoms. Most metals' empty p shells aren't projected on, so their neighbours' counts and shares take in part of that weight.", "The empty d shell of Ca is projected on for the shares, and not for the counts.", "The d shell of Ca is wide enough to take in part of the neighbours' states, so its weight at the Fermi level can be too high.", "These states are calculated without spin–orbit coupling, which would split Ir 5d and Pt 5d."], "structure": {"cell": {"a": 4.232, "c": 10.285}, "sites": [["Ca", "2g", 0, 0.5, 0.2408], ["Ir", "1a", 0, 0, 0], ["Pt", "1b", 0.5, 0.5, 0], ["Pt", "2g", 0, 0.5, 0.6334], ["Al", "1c", 0.5, 0.5, 0.5], ["Al", "1d", 0, 0, 0.5], ["Al", "2g", 0, 0.5, 0.8756]], "relaxed_in": "r²SCAN", "starting_structure": "a calculated one from the Alexandria database"}, "values": {"filled_shells": {"Ir 5d": {"electrons_per_atom": 8.3, "centre_eV": -2.84, "lower_mark_eV": -5.1, "upper_mark_eV": -1.5}, "Pt 5d": {"electrons_per_atom": 9.1, "centre_eV": -4.02, "lower_mark_eV": -5.4, "upper_mark_eV": -2.6}, "Al 3p": {"electrons_per_atom": 2.3, "centre_eV": -3.59, "lower_mark_eV": -6.9, "upper_mark_eV": -0.6}}, "states_at_the_fermi_level_per_eV_per_atom": 0.35, "mean_states_per_eV_per_atom_in_ranges_from_the_fermi_level": {"−1.5 to 0 eV": 0.33, "−0.3 to 0 eV": 0.35, "0 to 0.3 eV": 0.39, "0 to 1.5 eV": 0.44}, "shares_at_the_fermi_level_percent": {"Al 3p": 43, "Ca 3d": 16, "Pt 5d": 14, "Ir 5d": 6, "the rest": 20}, "states_at_the_fermi_level_per_eV_per_atom_of_its_element": {"Ca 3d": 0.28, "Ir 5d": 0.22, "Pt 5d": 0.16, "Al 3p": 0.38}}, "ground_state": {"method": "r²SCAN", "program": "our DFT code", "energy_above_hull_meV_per_atom": 10, "magnetic_order": "none"}, "notes_on_the_results": {"notes": ["Within 1.5 eV of the Fermi level the density of states, per eV and atom and averaged over about 0.1 eV, is highest (0.51) at +0.35 eV. Within 1.5 eV of the Fermi level it is lowest (0.30) at −1.25 eV."]}, "run_times": {"this_property": ["Our DFT code, r²SCAN single point with density of states, 2 runs (10 atoms, 324 k-points, 1,792-point k-mesh for the density of states): 23 to 25 s each on 16 vCPUs (AMD EPYC).", "Of these, the runs added for the analysis of the shells (methods run: r²SCAN) used 6.7 vCPU-minutes.", "Of these, the runs added for the analysis of the Fermi level (methods run: r²SCAN) used 6.1 vCPU-minutes.", "A calculation may also rest on runs that weren't added for it."]}}